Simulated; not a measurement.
{"formula": "Mn5NiRh4", "space_group": "P4/mmm", "property": "electric field gradients and quadrupole couplings", "method": {"name": "r²SCAN", "program": "our DFT code", "known_error": "In our tests on 74 crystals, none a known magnet or with a U, 83 quadrupole couplings lay typically 10% from the measured ones, but small ones can be far off, and in four salts with nearly degenerate d orbitals Fe's Mössbauer splittings were mostly 1.6 to 3 times too large."}, "notes": ["The gradients are for atoms at rest. Vzz is the tensor's principal value of largest size. A coupling is the size of eQVzz/h, for the isotope's tabulated quadrupole moment Q (Stone, IAEA, INDC(NDS)-0833, 2021). A site's number counts its element's sites in the structure's order.", "The gradient at Ni is less sure than the known error says. In our repeats of gradients over 0.3 × 10²¹ V/m² that passed our other checks, our DFT code's and VASP's sizes differed by over a quarter at 17 of 48 sites of Ni and 12 of 44 of Ir, against 4% of all others.", "The gradients are those of the magnetic state, whose order, uneven filling of the orbitals or slight distortion can give a site a gradient or an asymmetry that the structure's symmetry forbids. Where it makes a site's atoms differ, the largest is given. An NQR line leaves out the hyperfine field of that order, which would split it.", "The remaining notes are on the crystal's structure and ground state.", "r²SCAN can give a metal moments that are too large, or that the real one lacks, and can choose the wrong order.", "r²SCAN's large moments on Mn made several metals' volumes over 5% too large in our tests."], "caution": "Some of these results are doubtful; see the notes after them.", "values": {"sites": {"Mn1": {"Vzz_1e21_V_per_m2": 0.25, "asymmetry": 0.0, "Vzz_axis": "along c", "isotope": "55Mn", "quadrupole_coupling_size_MHz": 2.02, "highest_NQR_line_MHz": 0.605}, "Mn2": {"Vzz_1e21_V_per_m2": -0.05, "asymmetry": 0.0, "Vzz_axis": "along c", "isotope": "55Mn", "quadrupole_coupling_size_MHz": 0.367, "highest_NQR_line_MHz": 0.11}, "Mn3": {"Vzz_1e21_V_per_m2": 0.27, "asymmetry": 0.0, "Vzz_axis": "along c (towards a neighbouring Mn)", "isotope": "55Mn", "quadrupole_coupling_size_MHz": 2.15, "highest_NQR_line_MHz": 0.644}, "Ni": {"Vzz_1e21_V_per_m2": -4.16, "asymmetry": 0.0, "isotope": "61Ni", "quadrupole_coupling_size_MHz": 16.3, "highest_NQR_line_MHz": 8.14}, "Rh1": {"Vzz_1e21_V_per_m2": 0.26, "asymmetry": 0.0}, "Rh2": {"Vzz_1e21_V_per_m2": 0.86, "asymmetry": 0.0}}}, "structure": {"cell": {"a": 3.01, "c": 15.001}, "sites": [["Mn", "1a", 0, 0, 0], ["Mn", "2g", 0, 0, 0.2023], ["Mn", "2g", 0, 0, 0.4045], ["Ni", "1d", 0.5, 0.5, 0.5], ["Rh", "2h", 0.5, 0.5, 0.101], ["Rh", "2h", 0.5, 0.5, 0.3035]], "relaxed_in": "r²SCAN", "starting_structure": "a guess, made by putting other elements into another crystal's structure, and relaxing or resizing it with learned potentials"}, "ground_state": {"method": "r²SCAN", "program": "our DFT code", "energy_above_hull_meV_per_atom": 8, "magnetic_order": "ferromagnetic"}, "notes_on_the_results": {"notes": ["By Löwdin's projections, Mn1's d orbitals hold 5.52 electrons, and dxy + dx²−y² − (dxz + dyz)/2 − dz² is +0.01, with z along the axis of Vzz; Mn2's d orbitals hold 5.53 electrons, and dxy + dx²−y² − (dxz + dyz)/2 − dz² is 0.00, with z along the axis of Vzz; Mn3's d orbitals hold 5.58 electrons, and dxy + dx²−y² − (dxz + dyz)/2 − dz² is 0.00, with z along the axis of Vzz. These counts move charge from anions to cations, so they compare only between sites with like neighbours, and to about 0.03 electron. A positive imbalance makes Vzz more positive, but uneven p orbitals, which aren't counted, often outweigh it.", "At Ni, Rh1 and Rh2, a coarser mesh of k-points may change the gradient by up to a quarter, or by 0.04 × 10²¹ V/m² where it is small."]}, "run_times": {"this_property": ["Our DFT code, r²SCAN single point with electric field gradients, 2 runs (10 atoms, spin-polarised): 32 s (1,350 k-points) and 1.9 min (2,888 k-points) on 16 vCPUs.", "Our DFT code, r²SCAN single point (10 atoms, 676 k-points, spin-polarised): 20 s on 16 vCPUs (AMD EPYC).", "Together these used 45 vCPU-minutes."]}}